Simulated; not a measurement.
{"formula": "Ti2NbMo", "space_group": "F-43m", "property": "orbital make-up of the electronic states", "method": {"name": "r²SCAN, with Löwdin's projections of the states", "program": "our DFT code", "known_error": "In our tests on 61 crystals, our DFT code and VASP agreed within 0.05 eV on a centre and 1 point on a share nine times in ten, but another choice of orbitals often changes a share by 10 to 60% of itself, and typically moves a centre by 0.1 eV, or by 0.3 for an early metal's d and 0.7 for a metal's p."}, "notes": ["Our DFT code projects the states on free atoms' orbitals, made orthogonal by Löwdin's method, and our own script averages over energy, so counts and shares are approximate.", "A shell's centre is the mean energy of the middle 80% of its filled states, over all its element's atoms, and its marks are the means around their 10% and 90% points. Its count includes its share of the bonds, so a formally empty shell has one too.", "Energies are from the Fermi level, and states are counted down to −17 eV. A shell may have gaps between its marks, so its centre is a mean and needn't be a level. Weight in a distant band can pull a mark far out, and the centre too.", "Densities of states are of both spins, and are converged to about 5%, except beside narrow peaks and in dips. Those at the Fermi level are averaged over about 0.1 eV, so beside a steep edge they take in its tail.", "The rest of the states lies in shells that aren't named, such as most elements' outer s, or in no orbital, as between the atoms. Most metals' empty p shells aren't projected on, so their neighbours' counts and shares take in part of that weight.", "The remaining notes are on the crystal's structure and ground state.", "r²SCAN can give a metal moments that are too large, or that the real one lacks, and can choose the wrong order."], "structure": {"cell": {"a": 6.462}, "sites": [["Ti", "4a", 0, 0, 0], ["Ti", "4c", 0.25, 0.25, 0.25], ["Nb", "4b", 0.5, 0.5, 0.5], ["Mo", "4d", 0.75, 0.75, 0.75]], "relaxed_in": "r²SCAN", "starting_structure": "a calculated one from the Open Quantum Materials Database"}, "values": {"filled_shells": {"Ti 3d": {"electrons_per_atom": 2.8, "centre_eV": -1.36, "lower_mark_eV": -3.0, "upper_mark_eV": -0.2}, "Nb 4d": {"electrons_per_atom": 4.4, "centre_eV": -1.76, "lower_mark_eV": -3.2, "upper_mark_eV": -0.4}, "Mo 4d": {"electrons_per_atom": 5.4, "centre_eV": -1.77, "lower_mark_eV": -3.1, "upper_mark_eV": -0.5}}, "states_at_the_fermi_level_per_eV_per_atom": 1.02, "mean_states_per_eV_per_atom_in_ranges_from_the_fermi_level": {"−1.5 to 0 eV": 1.42, "−0.3 to 0 eV": 1.31, "0 to 0.3 eV": 0.91, "0 to 1.5 eV": 0.82}, "shares_at_the_fermi_level_percent": {"Ti 3d": 46, "Nb 4d": 19, "Mo 4d": 19, "the rest": 16}, "states_at_the_fermi_level_per_eV_per_atom_of_its_element": {"Ti 3d": 0.94, "Nb 4d": 0.76, "Mo 4d": 0.75}}, "ground_state": {"method": "r²SCAN", "program": "our DFT code", "energy_above_hull_meV_per_atom": 33, "magnetic_order": "ferromagnetic"}, "notes_on_the_results": {"notes": ["Within 1.5 eV of the Fermi level the density of states, per eV and atom and averaged over about 0.1 eV, is highest (2.02) at −1.45 eV. It stays above half of that from −1.78 to +0.03 eV, which reaches beyond those 1.5 eV. Within 1.5 eV of the Fermi level it is lowest (0.48) at +1.45 eV."]}, "run_times": {"this_property": ["Our DFT code, r²SCAN single point with density of states (4 atoms, 10×10×10 k-mesh, 18×18×18 k-mesh for the density of states, spin-polarised): 49 s on 4 vCPUs (AMD EPYC)."]}}